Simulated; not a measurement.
{"formula": "RbK2CeF8", "space_group": "I-4m2", "property": "magnetic ordering temperature, exchange couplings and magnons", "method": {"name": "r²SCAN linear response, with a classical Monte Carlo", "program": "The DFT code and UppASD 6.0.2"}, "notes": ["These values belong to the calculated collinear order, which may well not be the real one, and another order would have others.", "The spins are turned slightly, with all the electrons free to relax, and the energy is mapped on E = −Σ J e·e over pairs of unit vectors, so a positive J favours parallel spins.", "The Curie–Weiss temperature is much rougher than an ordering temperature, and can have the wrong sign where couplings compete.", "A coupling's neighbours are the number of such pairs that an atom of its first site has, on average.", "The remaining notes are on the crystal's structure and ground state.", "r²SCAN leaves the 4f electron of trivalent Ce at the Fermi level, which can make an insulator a metal. A partly filled 4f shell has several states in r²SCAN, and a calculation can end in one that is up to 0.1 eV per atom above the lowest.", "Without a U, r²SCAN can turn an insulating oxide or halide with moments into a metal.", "r²SCAN can give a metal moments that are too large, or that the real one lacks, and can choose the wrong order."], "caution": "Some of these results are doubtful; see the notes after them.", "structure": {"cell": {"a": 5.959, "c": 12.38}, "sites": [["Rb", "2a", 0, 0, 0], ["K", "2b", 0, 0, 0.5], ["K", "2c", 0, 0.5, 0.25], ["Ce", "2d", 0, 0.5, 0.75], ["F", "16j", 0.214, 0.2772, 0.6426]], "relaxed_in": "r²SCAN", "starting_structure": "a calculated one from the Alexandria database"}, "values": {"curie_temperature_K": 24, "mean_field_temperature_K": 124, "curie_weiss_temperature_K": 124, "model_keeps_the_order": true, "magnon_bandwidth_meV": 1110, "spin_wave_stiffness_meV_Å2": 123, "exchange_stiffness_pJ_per_m": 0.22, "mean_spins_with_what_they_induce_μB": {"F": 0.13}, "chief_couplings": [{"pair": "F–F", "distance_Å": 2.55, "neighbours": 1, "J_meV": 18.7}, {"pair": "F–F", "distance_Å": 2.66, "neighbours": 1, "J_meV": 10.7}, {"pair": "F–F", "distance_Å": 2.66, "neighbours": 1, "J_meV": 4.2}, {"pair": "F–F", "distance_Å": 3.3, "neighbours": 1, "J_meV": 0.8}, {"pair": "F–F", "distance_Å": 3.41, "neighbours": 1, "J_meV": 1.0}, {"pair": "F–F", "distance_Å": 3.57, "neighbours": 1, "J_meV": 0.05}, {"pair": "F–F", "distance_Å": 3.68, "neighbours": 1, "J_meV": -1.1}, {"pair": "F–F", "distance_Å": 3.72, "neighbours": 2, "J_meV": -0.6}]}, "ground_state": {"method": "r²SCAN", "program": "dft", "energy_above_hull_meV_per_atom": 63, "magnetic_order": "ferromagnetic", "kind_of_order_is_decided_in_this_method": false}, "notes_on_the_results": {"notes": ["No d or f shell in it has a moment of over 0.25 μB, so the model takes the atoms with the largest moments for its spins. Such moments needn't act as rigid spins, so its temperatures may be far off.", "An oxide or a halide without a gap is often a false metal, whose couplings can be far from the real crystal's.", "In this calculation it is a metal.", "All of one atom's couplings add up to: F +32.1 meV. The model fades them out between 12 and 24 Å, and each sum is of the faded ones, though the chief couplings are given whole.", "In the model this order is stable against every small turn, so no spiral, canting or other order lies lower.", "Moments this small change their size as they turn, which the model leaves out, so the temperatures may be wrong by a factor of two or more.", "The magnons are from linear spin-wave theory without anisotropy. Their stiffness is the geometric mean of three principal values that run from 52 to 190 meV Å². The higher magnons would be broadened by the electrons' spin flips. The model holds these small moments at a fixed size, so its magnons may be far off.", "The response is on a k-mesh of 432 points, with a smearing of 0.1 eV.", "A metal's distant couplings converge slowly. In our test on 142 metals of up to 16 atoms, by the force theorem, a k-mesh 1.5 times as fine, with the couplings faded out by 36 Å, changed the mean-field temperature by a median 1%. It changed those stiffnesses and magnon speeds that we would give as values by a median 3%, and one in ten by over 14%, and it reversed the order's stability against small turns in 9 of the metals.", "The remaining notes are on the crystal's structure and ground state.", "The magnetic order is undecided, since a rougher run with opposed spins, which are slight within the atomic spheres, ended near or below parallel spins and wasn't followed up.", "The ground state's Fermi level lies about 0.2 eV below a gap of about 2.9 eV, with 1 hole between them for every 12 atoms."]}, "run_times": {"this_property": ["r²SCAN single point (12 atoms, 75 k-points, spin-polarised, light settings): 6 s on 4 vCPUs (AMD EPYC).", "r²SCAN single point with exchange couplings (12 atoms, 432 k-points, spin-polarised): 12 min on 8 vCPUs (Intel Xeon).", "UppASD, classical Heisenberg Monte Carlo temperature scan with the model's ground state and spin waves (8 spins and 8,456 couplings per cell, supercells of some thousands of spins): 4.2 min on 2 vCPUs (AMD EPYC).", "Together these used 1.7 vCPU-hours."]}}